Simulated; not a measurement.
{"formula": "SmNi2B2", "space_group": "C2/c", "property": "optical response and colour of a metal", "method": {"name": "r²SCAN", "program": "our DFT code", "known_error": "In our tests on 21 metals, its reflectance near 633 nm missed the measured one by 4 percentage points in the median, but by 19 to 28 in copper, TiN and AuAl₂, and in an earlier test by 38 in VN."}, "notes": ["The spectrum is that of independent particles, without local fields or spin–orbit coupling. The free electrons' damping isn't calculated, but taken as 0.1 eV. The transitions between bands are smeared by 0.1 eV, and their lifetimes, which would smooth peaks and dips, are left out.", "A reflectance is a flat surface's at normal incidence, and the colour is that of its mirror reflection in daylight. They and ε are means over polarisations. The film is free-standing and has that mean ε, and the sunlight is AM1.5G. The sphere is far smaller than the wavelength, and a value for a range is a mean over photon energy.", "The 4f electrons of Sm are held in the core, so every transition from or to them is missing.", "The lowest plasmon is taken as the first energy at which ε₁ rises through zero with an ε₂ under 2, or under 5 if that zero is sharp. The strongest peak of energy loss can lie far higher. Over 8 eV ε₁ often grazes zero, so the plasmon can be many eV wide, and another zero could have counted. Its energy hasn't been tested against measurement.", "The remaining notes are on the crystal's structure and ground state.", "Sm is calculated as trivalent, with its 4f electrons held in the core, so their moment and levels are left out. Its PAW file is pslibrary's, regenerated with an added f projector that was set by agreement with VASP."], "values": {"unscreened_plasma_energy_of_free_electrons_eV": 3.37, "least_unscreened_plasma_energy_over_polarisations_eV": 2.7, "polarisation_of_plasmon_and_onset": "in the direction in which the crystal conducts best", "lowest_plasmon_eV": 16.2, "interband_onset_eV": null, "reflectance_percent": {"450 nm": 45, "550 nm": 52, "633 nm": 50, "650 nm": 50}, "permittivity_at_633_nm": {"ε1": 1.3, "ε2": 16}, "interband_ε2": {"0.5 eV": 58, "0.75 eV": 37, "1 eV": 32, "1.25 eV": 24, "1.5 eV": 22, "2 eV": 16, "3 eV": 11, "5 eV": 7.1}, "colour_CIELAB": {"L*": 77, "a*": -2, "b*": 5, "C*": 6}, "sunlight_absorbed_by_an_opaque_piece_percent": 45, "daylight_through_a_10_nm_film_percent": 28, "width_of_hyperbolic_range_eV": 0.0, "absorption_of_a_small_sphere_in_water_um2_per_um3": {"400 to 700 nm": 19, "700 to 1350 nm": 6.1}, "mean_interband_ε2_from_800_to_2500_nm": 33}, "structure": {"cell": {"a": 8.46, "b": 5.407, "c": 6.787, "beta": 127.05}, "sites": [["Sm", "4e", 0, 0.1209, 0.25], ["Ni", "8f", 0.1231, 0.4057, 0.6996], ["B", "8f", 0.1724, 0.3257, 0.0282]], "relaxed_in": "r²SCAN", "starting_structure": "a calculated one from the Materials Project"}, "ground_state": {"method": "r²SCAN", "program": "our DFT code", "energy_above_hull_meV_per_atom": 0, "magnetic_order_without_4f_moments": "none"}, "notes_on_the_results": {"notes": ["The free electrons' plasma energy is 3.37 eV (3.7 along b, 3.6 at 20° from a and 2.7 at 57° from c). The plasmon is given for light polarised in the direction in which the crystal conducts best. That polarisation's ε₁ first rises through zero at 1.91 eV, but with an ε₂ of 13 that is too damped to count as a plasmon. The lowest zero that is sharp, or has little loss, is the plasmon at 16.20 eV.", "For light polarised in the direction in which the crystal conducts best, the ε₂ of the transitions between bands is already over 1 at 0.3 eV, the lowest energy that is looked at, so no onset is given. A clear window, in which it stays under 1 just above the plasmon, is looked for only where the plasmon lies under 5 eV.", "At 633 nm, by axis, ε is −2.6 + 16i at 20° from c, 0.49 + 14i along b and 5.9 + 19i at 57° from a. Depending on the polarisation, the reflectance runs from 47 to 53%, a contrast of 6 points.", "The absorption of a small sphere of it in water has no strong, clear peak between 0.5 and 5 eV, but rises to 51 μm² per μm³ by 5 eV. The sphere's plasmon needs ε₁ near −3.5 and a small ε₂.", "From 4.55 eV to 7.81 eV, ε₁ is negative for one polarisation and positive for another, and that is the widest of several such stretches. But to count as hyperbolic it has to be larger in size than ε₂ in both, and no such range is 0.05 eV wide. Within that stretch it comes nearest at 7.12 eV, where ε is −1.2 + 6.0i perpendicular to the ab plane and 1.2 + 6.5i along b."]}, "run_times": {"this_property": ["Our DFT code, r²SCAN single point with independent-particle optics (10 atoms, 480 k-points, 70 empty bands): 70 min on 4 vCPUs (AMD EPYC)."]}}